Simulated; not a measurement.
{"formula": "CaO2", "space_group": "C2/c", "property": "point defect", "of": {"defect": "O vacancy"}, "method": {"name": "HSE06 supercell at one k-point, with the atoms held where r²SCAN left them after a search in PBEsol, and corrected for its size", "program": "VASP 6.6.1, with our DFT code for the band gap and the permittivities, and pydefect 0.10.1 for the correction", "known_error": "Seven anion vacancies' levels were 0.5 eV from measured ones on average."}, "notes": ["Charges from +2 to −2 were calculated, in a supercell of 72 atoms whose images lie 10.6 Å apart. There, at one mean-value k-point, away from Γ, VASP relaxed eight defect structures with PBEsol, and then, with r²SCAN, the best at each charge that the defect held. A relaxation stops, often at its first step in the second functional, once it is predicted to gain under 4 meV more in the first or 8 meV in the second, and that gain is counted. One that runs out of steps may have up to 50 meV left. The size correction (after Kumagai and Oba) uses a static permittivity of 7.7 to 9.2 by axis.", "The remaining notes are on the crystal's structure and ground state.", "The gap in r²SCAN is typically 20 to 30% too narrow, by our tests."], "caution": "Some of these results are doubtful; see the notes after them.", "structure": {"cell": {"a": 6.768, "b": 3.636, "c": 6.995, "beta": 118.15}, "sites": [["Ca", "4e", 0, 0.1422, 0.25], ["O", "8f", 0.2434, 0.1434, 0.0879]], "relaxed_in": "r²SCAN", "starting_structure": "a calculated one from the Open Quantum Materials Database"}, "values": {"host_band_gap_eV": 5.17, "stable_charges": null, "transition_levels": [{"charges": "0/-2", "above_valence_band_eV": 2.51, "below_conduction_band_eV": 2.66}]}, "ground_state": {"method": "r²SCAN", "program": "our DFT code", "energy_above_hull_meV_per_atom": 0, "magnetic_order": "none"}, "notes_on_the_results": {"notes": ["VASP then ran HSE06 on three of the defect's structures and on the perfect cell, with the atoms held. Those are the states that were stable in r²SCAN or might become so, and the hybrid hasn't tested any other charge. The valence-band top is the perfect cell's highest level, moved by r²SCAN's step from its k-point to the true top, and the gap of 5.2 eV is HSE06's by our DFT code.", "The study in r²SCAN has these doubts. A separate search, for the crystal's doping limits, found this defect lower, with a formation energy at the valence-band top of 8.40 eV at a charge of −3, 11.37 eV at −4 and 14.51 eV at −5. So which charges are stable isn't settled, nor is any level or energy that this undercuts. The hybrid ran only on its structures, so a level beside a charge of −3, −4 and −5 isn't settled here either.", "As the Fermi level rises through the gap, the defect's charge seems to go from 0 to −2. (0/−2) lies 2.51 eV above the valence-band top and 2.66 eV below the conduction-band bottom. It takes more than one electron at once, but there the charge −1 lies 0.01 eV higher, so near that a negative U isn't shown. No positive state was found to be stable in the gap.", "Counting from the valence-band top, the study from r²SCAN's energies, in the same gap, has (0/−1) at 2.25 eV; (−1/−2) at 2.50 eV.", "At a charge of 0, its nearest O (at first 1.49 Å away) moves about 0.35 Å inwards. At a charge of −2, its nearest O (at first 1.49 Å away) moves about 0.05 Å inwards.", "At a charge of −2, HSE06 leaves a force of 0.8 eV/Å, net of any in the perfect cell, on an atom, so that state might gain up to some tenths of an eV by relaxing.", "HSE06 often makes so wide a gap too narrow, by a few tenths of an eV or, in the widest, by over 2 eV, so levels may lie further from one edge or both than is given, and one just inside the true gap may be missed.", "Another form of this crystal is 4 meV per atom lower, so this one may be unstable to a distortion that this supercell can't hold."]}, "run_times": {"this_property": ["Our DFT code, r²SCAN single point (6 atoms, 128 k-points): 6 s on 4 vCPUs (AMD EPYC).", "Our DFT code, HSE06 single point with band energies (6 atoms, 64 k-points, bands at 2 k-points): 16 s on 16 vCPUs (AMD EPYC).", "Our DFT code, r²SCAN single point with band energies (6 atoms, 256 k-points, bands at 4 k-points): 6 s on 4 vCPUs (AMD EPYC).", "Our DFT code, r²SCAN DFPT Γ-point phonons, permittivity and Born charges with their ground state (6 atoms, 128 k-points, further k-points of its own for the field's response): 12 s on 16 vCPUs (AMD EPYC).", "pydefect, finite-size charge corrections, 11 runs: 2 to 3 s each on 4 vCPUs, summing to 23 s.", "Its runs, timed or not, include those on the perfect crystal, and the semilocal search for the defect's structures."]}}